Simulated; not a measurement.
{"formula": "ZnMn3O7", "space_group": "R-3", "property": "surface energy and band edges", "of": {"face": "(1 0 -1 4)", "termination": "half a plane of O, with O at 0.30 Å, half a plane of Zn at 0.43 Å, Mn at 0.71 Å, half a plane of O at 0.88 Å and Mn at 1.12 Å beneath it as cut"}, "method": {"name": "r²SCAN+U (U = 1.7 eV on Mn) on a slab, with HSE06 for the band edges that are marked so", "program": "dft", "known_error": "Magnets with a gap are untested, and on ten faces of other crystals ionisation energies were on average 0.8 eV too low in r²SCAN and 0.4 eV off in HSE06, and up to 1.7 and 1.1 too low. No slab in those tests had a U."}, "notes": ["The slab was started in the crystal's magnetic order, and no other was tried at the face.", "The band edges are the crystal's own, and leave out the face's states in the gap.", "The moments are sizes, for each element's outermost atoms, however deep those lie. Each is within a sphere whose radius is about 0.4 of its atom's shortest bond, so a change in that bond at the face changes the value by that alone.", "The cut isn't flat, but goes round some atoms.", "The cut breaks 8.0 Mn–O (1.94 to 1.97 Å) and 2.7 Zn–O (1.96 Å) bonds per nm², for the two new faces together.", "With a U, the d or f electrons at a face may have several states, and no other was sought.", "The slab is bare and stoichiometric. A learned potential (PET-OMat) chose its cut and starting positions, from which r²SCAN+U relaxed it, with its middle held. A reconstruction may have been missed.", "The remaining notes are on the crystal's structure and ground state.", "In our tests on oxides, the gap in r²SCAN with a U missed measured ones by 0.5 eV on average, and was about as often too wide as too narrow.", "r²SCAN+U can choose the wrong magnetic order, or give one to a crystal that really has none."], "values": {"surface_energy_J_per_m2": 0.97, "ionisation_energy_eV": 7.02, "electron_affinity_eV": 4.96, "ionisation_energy_hse06_eV": 7.92, "electron_affinity_hse06_eV": 4.55, "gap_at_face_eV": 1.16, "filled_surface_states_above_valence_top_eV": 0.28, "empty_surface_states_below_conduction_bottom_eV": 0.62, "tensile_surface_stress_averaged_over_directions_N_per_m": -0.2, "outer_atoms_move_out_from_slab_middle_A": {"O": -0.03}, "moment_within_spheres_of_topmost_atoms_μB": {"Mn": 2.53}, "their_moment_within_spheres_in_the_crystal_μB": {"Mn": 2.62}}, "structure": {"cell": {"a": 7.561, "c": 14.253}, "sites": [["Zn", "6c", 0, 0, 0.1269], ["Mn", "18f", 0.0496, 0.2445, 0.6654], ["O", "6c", 0, 0, 0.2641], ["O", "18f", 0.0445, 0.2378, 0.4002], ["O", "18f", 0.0532, 0.2585, 0.9276]], "relaxed_in": "r²SCAN+U (U = 1.7 eV on Mn)", "starting_structure": "a calculated one from the Materials Project", "slab": {"atoms": 132, "thickness_A": 18.8, "surface_cell": {"a": 7.56, "b": 9.94, "gamma": 90.0}}}, "ground_state": {"method": "r²SCAN+U", "program": "dft", "energy_above_hull_meV_per_atom": 20, "magnetic_order": "ferromagnetic"}, "notes_on_the_results": {"notes": ["Another cut of this face gives 1.05 J/m²."]}, "run_times": {"this_property": ["The learned potential PET-OMat, first guess at the structure, which DFT may not use (22 atoms): 11 s on 4 vCPUs (AMD EPYC).", "The learned potential PET-OMat, screening and relaxations of candidate slabs, 4 runs: from 1.9 min (at most 96 atoms, 1 face) to 6.7 min (at most 200 atoms, 7 faces) on 16 vCPUs, summing to 16 min.", "r²SCAN+U relaxation in a fixed cell, 10 runs (spin-polarised, cell with vacuum): from 35 s (66 atoms, 9 k-points, 5 steps) to 4.0 min (88 atoms, 6 k-points, 11 steps) on 16 vCPUs, summing to 25 min.", "r²SCAN+U single point, 17 runs (spin-polarised): from 17 s (66 atoms, 4 k-points, cell with vacuum) to 3.5 min (132 atoms, 12 k-points, cell with vacuum) on 16 vCPUs, summing to 23 min.", "r²SCAN+U single point, 2 runs (22 atoms, spin-polarised): 13 s (54 k-points) and 26 s (60 k-points) on 4 vCPUs (AMD EPYC).", "r²SCAN+U single point with band energies, 5 runs (spin-polarised, cell with vacuum): from 95 s (110 atoms, 9 k-points, bands at 8 k-points) to 5.7 min (132 atoms, 12 k-points, bands at 17 k-points) on 16 vCPUs (AMD EPYC), summing to 21 min.", "r²SCAN+U single point with band energies (22 atoms, 50 k-points, bands at 1 k-point, spin-polarised): 14 s on 4 vCPUs (AMD EPYC).", "HSE06 single point with band energies (22 atoms, 50 k-points, bands at 3 k-points, spin-polarised): 51 s on 16 vCPUs (AMD EPYC).", "HSE06 single point, 5 runs (spin-polarised, cell with vacuum): from 2.1 min (66 atoms, 4 k-points) to 17 min (88 atoms, 6 k-points) on 16 vCPUs (AMD EPYC), summing to 33 min.", "Together these used 32 vCPU-hours.", "These runs were for 5 cuts of its faces together."]}}